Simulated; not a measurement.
{"formula": "TlSb(SO4)2", "space_group": "P-3", "property": "electric field gradients and quadrupole couplings", "method": {"name": "r²SCAN", "program": "dft", "known_error": "In our tests on 74 crystals, 83 quadrupole couplings of various elements lay typically 10% from the measured ones, and within 25% four times in five, though small ones can be far off."}, "notes": ["The gradients are for atoms at rest. Vzz is the tensor's principal value of largest size. A coupling is the size of eQVzz/h, for the isotope's tabulated quadrupole moment Q (Stone, IAEA, INDC(NDS)-0833, 2021). A site's number counts its element's sites in the structure's order.", "Spin–orbit coupling is left out, which can move the gradients at and beside Tl and Sb. In our tests it moved some heavy elements' by next to nothing, and Bi's in Bi₂Se₃ by over half.", "We haven't compared a gradient at Tl with measurement, so the known error doesn't cover it.", "The remaining notes are on the crystal's structure and ground state.", "The gap in r²SCAN is typically 20 to 30% too narrow, by our tests.", "With spin–orbit coupling a gap in r²SCAN is usually too narrow, so it needn't be nearer the real one than the gap without."], "caution": "The crystal's structure or ground state is in some doubt; see the notes after the results.", "structure": {"cell": {"a": 5.033, "c": 8.59}, "sites": [["Tl", "1a", 0, 0, 0], ["Sb", "1b", 0, 0, 0.5], ["S", "2d", "1/3", "2/3", 0.2735], ["O", "2d", "1/3", "2/3", 0.1043], ["O", "6g", 0.0611, 0.3822, 0.334]], "relaxed_in": "r²SCAN", "starting_structure": "a calculated one, made by putting other elements into a structure from the Materials Project or the Crystallography Open Database and relaxing it with the learned potential PET-OMat"}, "values": {"sites": {"Tl": {"Vzz_1e21_V_per_m2": 6.41, "asymmetry": 0.0}, "Sb": {"Vzz_1e21_V_per_m2": -1.36, "asymmetry": 0.0, "Vzz_axis": "along c", "isotope": "121Sb", "quadrupole_coupling_size_MHz": 17.9, "highest_NQR_line_MHz": 5.37}, "S": {"Vzz_1e21_V_per_m2": -2.65, "asymmetry": 0.0, "isotope": "33S", "quadrupole_coupling_size_MHz": 4.45, "highest_NQR_line_MHz": 2.22}, "O1": {"Vzz_1e21_V_per_m2": 12.6, "asymmetry": 0.0, "isotope": "17O", "quadrupole_coupling_size_MHz": 7.8, "highest_NQR_line_MHz": 2.34}, "O2": {"Vzz_1e21_V_per_m2": 14.2, "asymmetry": 0.17, "isotope": "17O", "quadrupole_coupling_size_MHz": 8.81, "highest_NQR_line_MHz": 2.63}}}, "ground_state": {"method": "r²SCAN", "program": "dft", "energy_above_hull_meV_per_atom": 34, "magnetic_order": "none"}, "notes_on_the_results": {"notes": ["By Löwdin's projections, Sb's p orbital along the axis of Vzz holds 0.48 electrons, and the two across it 0.46 each on average. These counts move charge from anions to cations, so they compare only between sites with like neighbours, and to about 0.03 electron. In our tests an imbalance of under 0.2 electron followed the gradient poorly.", "The remaining notes are on the crystal's structure and ground state.", "The crystal lies 34 meV per atom above another structure of this formula, one built by analogy with a form of TlBiS₂O₈, in space group C2/c."]}, "run_times": {"this_property": ["r²SCAN single point with electric field gradients (12 atoms, 243 k-points): 27 s on 4 vCPUs (Intel Xeon).", "r²SCAN single point (12 atoms, 243 k-points): 30 s on 4 vCPUs (Intel Xeon).", "Together these used 3.8 vCPU-minutes."]}}